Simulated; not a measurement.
{"formula": "SrAg2Br4", "space_group": "C2/m", "property": "refractive index and optical absorption", "method": {"name": "r²SCAN+rVV10 by independent particles, moved to HSE06's gap, without excitons, local fields, phonons or spin–orbit coupling", "program": "dft", "known_error": "In our tests on 54 crystals with direct gaps over 1.2 eV, it missed the refractive index measured below the gap by 3% on average, while Abbe numbers were about a quarter too high, and absorption near the edge was often only half the measured."}, "notes": ["The onsets share the error of HSE06's gap. In our tests on 80 compounds of Cu or Ag, HSE06 missed the measured gap by 0.35 eV on average, and was usually too narrow.", "The remaining notes are on the crystal's structure and ground state.", "r²SCAN+rVV10 puts Cu's and Ag's filled d levels too high, so such a compound's gap is typically 1 to 2 eV too narrow, and can close."], "caution": "The crystal's structure or ground state is in some doubt; see the notes after the results.", "structure": {"cell": {"a": 12.28, "b": 4.588, "c": 7.849, "beta": 102.06}, "sites": [["Ag", "4i", 0.3781, 0, 0.4485], ["Sr", "2a", 0, 0, 0], ["Br", "4i", 0.1268, 0, 0.3795], ["Br", "4i", 0.3685, 0, 0.1096]], "relaxed_in": "r²SCAN+rVV10", "starting_structure": "a calculated one from the Alexandria database"}, "values": {"refractive_index_at_long_wavelengths": 1.9, "electronic_permittivity": 3.62, "refractive_index_at_589_nm": 1.96, "refractive_index_at_589_nm_by_polarisation": {"nearly perpendicular to the bc plane": 1.92, "at 3° from c": 1.96, "along b": 1.99}, "birefringence_at_long_wavelengths": 0.06, "birefringence_at_589_nm": 0.073, "abbe_number": 22, "onset_of_direct_absorption_at_1_per_μm_eV": 3.52, "onset_above_band_gap_eV": 0.05, "onset_of_direct_absorption_at_10_per_μm_eV": 4.33, "direct_absorption_at_589_nm_per_μm": 0, "efficiency_of_an_ideal_solar_cell_0.5_μm_thick_by_direct_absorption_percent": 1.2}, "ground_state": {"method": "r²SCAN+rVV10", "program": "dft", "energy_above_hull_meV_per_atom": 64, "magnetic_order": "none"}, "notes_on_the_results": {"notes": ["Every transition is moved up by 0.88 eV, which makes the least direct gap 3.48 eV, as in HSE06. That is also its band gap, to within 0.02 eV.", "The transition across r²SCAN+rVV10's least direct gap, at Γ, is allowed: its Kane energy 2|p|²/m is 1.91 eV, as a mean over polarisations. Another strong transition lies only 0.07 eV higher, and isn't counted.", "Some polarisation reaches 1 per μm at 3.48 eV, and at 3.98 eV all of them do, a spread of 0.50 eV. The first polarisation lies along b and the last perpendicular to the bc plane, 90° apart.", "Up to 10 eV, the mean ε₂, smoothed by 0.1 eV, has peaks of 1.6 at 4.9 eV, 1.7 at 5.8 eV and 5.7 at 7.6 eV.", "The remaining notes are on the crystal's structure and ground state.", "The crystal's relaxation moved far from the starting structure.", "Another structure of this formula, one from Alexandria in space group C2/m too but with its atoms arranged differently, lies 5 meV per atom below the crystal."]}, "run_times": {"this_property": ["HSE06 single point with band energies (7 atoms, 50 k-points, bands at 6 k-points): 10 s on 16 vCPUs (Intel Xeon).", "r²SCAN+rVV10 single point with independent-particle optics (7 atoms, 72 k-points, 36-point k-mesh for the optics, 82 bands, k·p interpolation between the k-points): 26 s on 4 vCPUs (AMD EPYC).", "r²SCAN+rVV10 single point with independent-particle optics (7 atoms, 72 k-points, 1 k-point for the optics, 22 empty bands): 15 s on 4 vCPUs (AMD EPYC).", "Together these used 5.4 vCPU-minutes."]}}